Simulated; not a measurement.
{"formula": "Ca2MgRhO6", "space_group": "C2/m", "property": "electric field gradients and quadrupole couplings", "method": {"name": "r²SCAN", "program": "dft", "known_error": "In our tests on 74 crystals, none a known magnet or with a U, 83 quadrupole couplings lay typically 10% from the measured ones, but small ones can be far off, and in four salts with nearly degenerate d orbitals Fe's Mössbauer splittings were mostly 1.6 to 3 times too large."}, "notes": ["The gradients are for atoms at rest. Vzz is the tensor's principal value of largest size. A coupling is the size of eQVzz/h, for the isotope's tabulated quadrupole moment Q (Stone, IAEA, INDC(NDS)-0833, 2021). A site's number counts its element's sites in the structure's order.", "The gradients are those of the magnetic state, whose order, uneven filling of the orbitals or slight distortion can give a site a gradient or an asymmetry that the structure's symmetry forbids. Where it makes a site's atoms differ, the largest is given. An NQR line leaves out the hyperfine field of that order, which would split it.", "The remaining notes are on the crystal's structure and ground state.", "r²SCAN can choose the wrong magnetic order, or give one to a crystal that really has none."], "caution": "The crystal's structure or ground state is in some doubt; see the notes after the results.", "values": {"sites": {"Ca": {"Vzz_1e21_V_per_m2": -2.49, "asymmetry": 0.48, "isotope": "43Ca", "quadrupole_coupling_size_MHz": 2.46, "highest_NQR_line_MHz": 0.514}, "Mg": {"Vzz_1e21_V_per_m2": -0.34, "asymmetry": 0.45, "Vzz_axis": "at 41° to its shortest bond (to O)", "isotope": "25Mg", "quadrupole_coupling_size_MHz": 1.64, "highest_NQR_line_MHz": 0.475}, "Rh": {"Vzz_1e21_V_per_m2": -1.28, "asymmetry": 0.33}, "O1": {"Vzz_1e21_V_per_m2": 7.41, "asymmetry": 0.4, "isotope": "17O", "quadrupole_coupling_size_MHz": 4.58, "highest_NQR_line_MHz": 1.34}, "O2": {"Vzz_1e21_V_per_m2": 7.63, "asymmetry": 0.14, "isotope": "17O", "quadrupole_coupling_size_MHz": 4.72, "highest_NQR_line_MHz": 1.41}}}, "structure": {"cell": {"a": 9.363, "b": 5.431, "c": 5.482, "beta": 125.06}, "sites": [["Ca", "4i", 0.2491, 0, 0.7335], ["Mg", "2a", 0, 0, 0], ["Rh", "2d", 0, 0.5, 0.5], ["O", "4i", 0.2602, 0, 0.1663], ["O", "8j", 0.0521, 0.2543, 0.3112]], "relaxed_in": "r²SCAN", "starting_structure": "a calculated one from the Alexandria database"}, "ground_state": {"method": "r²SCAN", "program": "dft", "energy_above_hull_meV_per_atom": 44, "magnetic_order": "antiferromagnetic"}, "notes_on_the_results": {"notes": ["The remaining notes are on the crystal's structure and ground state.", "In its magnetic order, a distortion shifts atoms by up to 0.02 Å, which is averaged out in the structure that is given.", "Without a U, the gap in r²SCAN of a compound with moments on an open d shell can be several times too narrow.", "The ground state leaves out spin–orbit coupling, which is strong on Rh, and can change or remove the moments, and with them the order and any gap."]}, "run_times": {"this_property": ["r²SCAN single point with electric field gradients (20 atoms, 180 k-points, spin-polarised): 20 s on 16 vCPUs (AMD EPYC)."]}}